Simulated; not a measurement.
{"formula": "AgHg2AlSe4", "space_group": "I-42m", "property": "core-level shift in X-ray photoemission", "of": {"line": "Al 2p", "reference": "aluminium, in space group 225"}, "method": {"name": "r²SCAN without spin–orbit coupling, with a core electron taken out of one atom in a supercell of 64 atoms, and the valence electrons relaxed (ΔSCF). Our own script subtracts the reference crystal's result", "program": "VASP 6.6.1, with our DFT code and pydefect 0.10.1 for a charged supercell's images", "known_error": "In our tests on 31 lines of mostly covalent crystals with a gap and no oxygen or halogen, it missed the measured shifts by 0.3 eV on average, usually too high, and by about 0.9 in diamond, AlN and ZnS, while in ionic oxides most shifts were about 1 eV too high."}, "notes": ["The hole leaves the supercell charged. The screening part includes a correction of +0.19 eV for its periodic images, with the electrons' permittivity of 8.9 to 9.0 that our DFT code gives in r²SCAN.", "Counted from the valence band's top, as the known error's measurements of such crystals are too, a shift tells as much of that top as of the atom's charge. Counted from the Fermi level, as most spectra are, the line would lie higher by up to that top's real distance from the conduction band. The top is r²SCAN's, whose error differs between kinds of state, so a small shift between two crystals with unlike tops may be the functional's.", "A positive shift is a higher binding energy than the reference's. The initial-state part is from the level's depth in the ground state, and the screening part is positive where the hole is screened less well than in the reference. Satellites, vibrations and surfaces are left out.", "The level's depth is from the crystal's own cell, and the screening part from two runs of the supercell with the same settings, with the hole and without. There the hole's atom is a species of its own, and the others may have softer PAW files.", "The reference was calculated at its measured structure.", "The remaining notes are on the crystal's structure and ground state.", "r²SCAN+rVV10 puts Cu's and Ag's filled d levels too high, so such a compound's gap is typically 0.6 to 1.1 eV too narrow, and can close."], "structure": {"cell": {"a": 6.065, "c": 11.549}, "sites": [["Ag", "2a", 0, 0, 0], ["Hg", "4d", 0, 0.5, 0.25], ["Al", "2b", 0, 0, 0.5], ["Se", "8i", 0.233, 0.233, 0.3857]], "relaxed_in": "r²SCAN+rVV10", "starting_structure": "a calculated one from the Alexandria database"}, "values": {"binding_energy_from_the_valence_band_top_eV": 73.2, "binding_energy_shift_eV": 0.5, "initial_state_part_eV": -0.24, "screening_part_eV": 0.74, "counted_from": "the valence band's top", "reference_counted_from": "the Fermi level"}, "ground_state": {"method": "r²SCAN+rVV10", "program": "our DFT code", "energy_above_hull_meV_per_atom": 17, "magnetic_order": "none"}, "run_times": {"this_property": ["Our DFT code, r²SCAN DFPT permittivity and Born charges with their ground state (8 atoms, 147 k-points, further k-points of its own for the field's response): 24 s on 16 vCPUs (AMD EPYC).", "pydefect, image-charge correction: 1 s on 4 vCPUs (AMD EPYC).", "Its runs, timed or not, include those on its reference."]}}